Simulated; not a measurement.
{"formula": "Sr3La2UAs6", "space_group": "C2/m", "property": "effective masses", "method": {"name": "r²SCAN+rVV10 without spin–orbit coupling or phonons, as the bare bands' conductivity masses, averaged over each edge's carriers at 300 K", "program": "The DFT code and BoltzTraP2 26.3.1"}, "notes": ["A carrier's mass is the harmonic mean over directions.", "The distance to the next band is the least at one k-point, among the states within 0.1 eV of the edge.", "A density-of-states mass gives the effective density of states at 300 K, and can lie under the conductivity mass where a band isn't parabolic.", "In reality an actinide's 5f bands are much changed by spin–orbit coupling and by correlation, which are left out, so the figures for any edge that is made of them are only a rough guide.", "Coordinates of k are in the reciprocal axes of the conventional cell.", "The remaining notes are on the crystal's structure and ground state.", "With spin–orbit coupling a gap in r²SCAN+rVV10 is usually too narrow, so it needn't be nearer the real one than the gap without."], "caution": "Some of these results are doubtful; see the notes after them.", "structure": {"cell": {"a": 7.52, "b": 13.011, "c": 7.545, "beta": 109.52}, "sites": [["Sr", "2a", 0, 0, 0], ["Sr", "4g", 0, 0.3291, 0], ["La", "4h", 0, 0.166, 0.5], ["U", "2d", 0, 0.5, 0.5], ["As", "4i", 0.2686, 0, 0.7218], ["As", "8j", 0.2284, 0.3459, 0.7238]], "relaxed_in": "r²SCAN+rVV10", "starting_structure": "a calculated one from the Alexandria database"}, "values": {"electron_mass_mₑ": 23, "electron_masses_by_direction_mₑ": {"along b": 21, "at 16° from a": 22, "at 16° from the normal to the ab plane": 28}, "electron_density_of_states_mass_mₑ": 15, "effective_density_of_conduction_states_at_300_K_per_cm3": 1.4e+21, "conduction_bottom_at": "zone-boundary point k = (0, 1, 0.5)", "distance_to_the_next_conduction_band_eV": 0.13, "hole_mass_mₑ": 1.3, "hole_masses_by_direction_mₑ": {"at 4° from the normal to the bc plane": 0.85, "along b": 1.5, "at 4° from c": 2.1}, "hole_density_of_states_mass_mₑ": 2.8, "effective_density_of_valence_states_at_300_K_per_cm3": 1.2e+20, "valence_top_at": "zone-boundary point k = (0, 1, 0.5)", "distance_to_the_next_valence_band_eV": 0.18}, "ground_state": {"method": "r²SCAN+rVV10", "program": "dft", "energy_above_hull_meV_per_atom": 40, "magnetic_order": "none"}, "notes_on_the_results": {"notes": ["The remaining notes are on the crystal's structure and ground state.", "At its size, the gap in r²SCAN+rVV10 is typically 20 to 40% too narrow, by our tests, and can be under half the real one."], "on_the_method": {"known_error": "We have no test on bands as narrow as its electrons', whose masses depend strongly on the functional, and whose real carriers often hop as small polarons."}}, "run_times": {"this_property": ["r²SCAN+rVV10 single point with band energies, 5 runs (12 atoms, 4×4×4 k-mesh): from 9 s (bands at 55 k-points) to 49 s (bands at 281 k-points) on 16 vCPUs, summing to 2.3 min.", "BoltzTraP2, band interpolation and Boltzmann transport (12 atoms, 10 bands, 559 irreducible k-points): 8 s on 4 vCPUs (Intel Xeon).", "Together these used 37 vCPU-minutes."]}}